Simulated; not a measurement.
{"step": "CH3O* → CH3* + O*", "face": "γ-TiAl(110)", "about": "Part of a network of reactions for the thermal atomic layer deposition of TiAl on itself. The slab was cut from the crystal at rev-vdW-DF2's lattice (a = 2.808, c = 4.064 Å), and is 8.4 Å thick, with its lowest 57% of atoms held and Al outermost. Its indices are those of the usual four-atom cell, whose a is √2 times that one. In rev-vdW-DF2 it had the lowest surface energy, by only 1 to 3%, of 8 endings of 5 low-index faces that aren't polar, each in its smallest cell, at chemical potentials midway between those of the film's equilibria with its two neighbouring solids. In rev-vdW-DF2's tests of this slab with Cl, CO and an adatom, a finer k-mesh than the energies' moved an energy of adsorption by up to 0.02 eV (1.3%), a wider cell (where the site was the same) by 0.02 eV (1.4%), and more held layers by 0.09 eV (6.0%), where the percentages are of those energies' mean size. The film is taken to be this form of the crystal, though it may grow in another, or be amorphous. The clean slab has no moment in rev-vdW-DF2, but r²SCAN+rVV10 has a magnetic state that is 5 meV an atom lower, which isn't used.", "method": "Plane-wave PAW DFT in our DFT code. rev-vdW-DF2 made the structures and vibrations, from starts that learned potentials proposed, and r²SCAN+rVV10, optB88-vdW and RPBE are single points on those structures. optB88-vdW is close kin to rev-vdW-DF2, so their agreement shows little, and RPBE has no dispersion, so it binds large fragments too weakly. A star marks what is adsorbed. Each fragment is alone in its cell on a clean face, where a film that grows is crowded and rough. Energies are electronic, with no zero-point energy unless they say so. The slab is Al48Ti36, with its lowest 48 atoms held, in a cell of 1.37 nm² by 25 Å, with a dipole correction. Its k-mesh is 2×2 shifted for structures and 3×3 for energies, which are extrapolated from a Gaussian smearing of 0.2 eV. Each energy had a search for lower electronic states. rev-vdW-DF2's also tested for a magnet, and the other methods have spin only where it found one. Wavenumbers are with the slab held still, so by the reduced mass the stretch of a bond to one of its atoms is too low, by up to about half where that atom is much the lighter. Reactants and products are each at their lowest found, and apart, from runs that aren't among those timed here. Atoms count as bonded within 1.22 times the sum of their covalent radii plus 0.1 Å, and hollows of different stacking aren't told apart.", "search": "The learned potential PET-MAD began 18 scans and 40 guesses with the bonds half made, and refined the lowest, which it also tried at 24 other places. Another learned potential climbed from 32 copies of the lowest tops. DFT tried 4 of the lowest paths, and a lower one may exist. Moves between sites and conformers are taken to be faster than the step. One calculator jumped between all these structures, which is the likely cause of any warning on its trajectory's energy.", "known_errors": ["Against 15 barriers of small molecules on Ru, Rh, Ir and NiAl, derived from measurements (three are those of functionals that match molecular beams, one of them RPBE), the mean absolute error was 0.41 eV (46% of the mean size) in rev-vdW-DF2, 0.50 (55%) in r²SCAN+rVV10, 0.35 (39%) in optB88-vdW and 0.16 (18%) in RPBE. On average rev-vdW-DF2 put the 7 from the gas 0.56 eV (77%) too low, the 5 splittings on the surface 0.29 eV (31%) too low and the 3 recombinations 0.28 eV (22%) too high. In rev-vdW-DF2, 29 differences between them of over 0.2 eV (0.87 on average) were 58% off, and 86% had the right sign. So rev-vdW-DF2 missed our pass mark (0.2 eV and 25%, with differences under 50% off and 85% right in sign). RPBE met it. Trends between faces are barely tested. No measured case had a halogen, a precursor or a large ligand, or was on Mo or a silicide.", "A random 162 steps were searched again on PET-MAD alone, about three times as hard and from another seed. In rev-vdW-DF2 its top was over 0.1 eV lower (about 14% of a typical barrier) in 24, and that much higher in 11. Only 10 of the lower ones were converged saddles that lead to the products, and those were at most 0.5 eV lower.", "As a test of the program alone, VASP made r²SCAN+rVV10 single points on the same structures for 1099 steps of smaller fragments without spin. Its barriers differed from our DFT code's by a mean 0.004 eV (0.6% of their mean size), and by at most 0.03."], "outcome": "The top is a saddle that was converged on DFT's forces, with a negative curvature along its mode. DFT relaxations from its two sides gave the structures before and after it. Those could stop at 0.05 eV/Å, so either may be a shelf and no true minimum.", "top_above_the_reactants_eV": {"rev-vdW-DF2": 1.09, "r²SCAN+rVV10": 1.25, "optB88-vdW": 1.05, "RPBE": 1.28, "range": "0.23 eV, 20% of their mean size (0.20 eV without RPBE)"}, "reaction_energy_eV": {"rev-vdW-DF2": -1.26, "r²SCAN+rVV10": -1.27, "optB88-vdW": -1.36, "RPBE": -1.15, "range": "0.21 eV, 17% of their mean size (0.10 eV without RPBE)", "signs": "agree"}, "rates": {"about": "By transition-state theory, at kT/h over the highest in free energy of the top and the two sides, with no tunnelling, diffusion or count of equivalent paths. Where two fragments meet, a constant is per site, and is to be multiplied by both coverages. The adsorbate's atoms vibrate harmonically on a rigid slab, with imaginary modes and those under 50 cm⁻¹ raised to that, which understates the entropy of what is loosely bound.", "°C": [200, 300, 400], "forward": {"rev-vdW-DF2_zero_point_change_to_the_top_eV": -0.14, "rev-vdW-DF2_prefactor_over_the_top_at_300_°C_per_s": "3.0e+13", "log10_rate_constant_per_s": {"rev-vdW-DF2": [3.3, 5.2, 6.5], "r²SCAN+rVV10": [1.6, 3.8, 5.3], "optB88-vdW": [3.7, 5.5, 6.8], "RPBE": [1.3, 3.5, 5.1], "range": [2.4, 2.0, 1.7], "range_without_RPBE": [2.1, 1.7, 1.5]}}, "backward": {"rev-vdW-DF2_zero_point_change_to_the_top_eV": -0.03, "rev-vdW-DF2_prefactor_over_the_top_at_300_°C_per_s": "1.4e+13", "log10_rate_constant_per_s": {"rev-vdW-DF2": [-11.5, -7.2, -4.1], "r²SCAN+rVV10": [-13.4, -8.7, -5.4], "optB88-vdW": [-12.3, -7.8, -4.6], "RPBE": [-12.5, -7.9, -4.8], "range": [1.9, 1.5, 1.3], "range_without_RPBE": [1.9, 1.5, 1.3]}}}, "in_rev-vdW-DF2": {"apart": {"CH3O*": "O to 2 Al", "CH3*": "C to 1 Al", "O*": "O to 2 Al and 2 Ti"}, "along_the_path": {"before": {"eV_against_the_top_on_the_structures_mesh": -0.96, "parting_C1–O5_Å": 1.44, "bonded": "O to 1 Al and 2 Ti"}, "top": {"eV_against_the_top_on_the_structures_mesh": 0.0, "parting_C1–O5_Å": 1.94, "bonded": "O to 2 Al and 2 Ti"}, "after": {"eV_against_the_top_on_the_structures_mesh": -2.76, "parting_C1–O5_Å": 3.08, "bonded": "C to 1 Al; O to 2 Al and 2 Ti"}}, "at_the_top": {"bonds_to_the_slab_Å": {"O5–Al(s)": [2.06, 2.06], "O5–Ti(s)": [2.12, 2.12]}, "own_bonds_Å": {"C1–H2": 1.09, "C1–H3": 1.09, "C1–H4": 1.09}, "bader_charge_e": -1.31, "bader_charges_e": {"C1": -0.0, "H2": 0.05, "H3": 0.01, "H4": 0.05, "O5": -1.43}, "work_function_eV": {"clean": 4.29, "with_it": 4.03}, "d_band_centre_of_the_bonded_atoms_when_clean_eV": 1.13, "moment_of_the_cell_μB": 0.14, "largest_move_of_a_slab_atom_Å": 0.08, "wavenumbers_cm-1": "449i 74i 71 93 217 243 380 588 709 994 1353 1357 2967 3109 3153", "structure_Å": "C1 0.00 0.00 2.16; H2 -0.61 -0.88 2.37; H3 1.06 -0.11 2.39; H4 -0.42 0.98 2.36; O5 -0.01 -0.01 0.21; Ti(s) -0.01 1.44 -1.33; Ti(s) -0.01 -1.46 -1.33; Al(s) -2.07 0.00 0.07; Al(s) 2.04 -0.01 0.06"}}, "doubts": ["Some of these results are doubtful; see the notes after them."], "notes_on_the_results": {"doubts": ["The top has a moment, but r²SCAN+rVV10 would make the whole slab a magnet. So that method ran without spin, and its energy includes rev-vdW-DF2's change with spin, of -0.00 eV.", "The top has a moment in RPBE that differs from rev-vdW-DF2's by over 2 μB, so that energy may include the slab's own magnetism.", "The top had the program's warning on its electronic state: uncompensated moments, unconfirmed state.", "The minimum just after the top lies 0.41 eV below the products apart, so the way back from there is that much higher."]}, "run_times": ["a search for a fragment's poses with the learned potential PET-MAD (89 atoms): 167 s on 16 vCPUs (AMD EPYC).", "a search for a step's saddles with the learned potential PET-MAD (89 atoms): 1,574 s on 16 vCPUs (Intel Xeon).", "rev-vdW-DF2 search for a saddle and its ends in our DFT code, with the learned potential PET-MAD choosing the steps, 2 runs (89 atoms): 730 to 820 s each on 16 vCPUs (AMD EPYC, Intel Xeon).", "rev-vdW-DF2 relaxation of a slab in our DFT code (84 atoms): 24 s on 16 vCPUs (AMD EPYC).", "rev-vdW-DF2 single point on a slab in our DFT code, with a search for lower electronic states, 4 runs (84 to 89 atoms): 22 to 1,986 s each on 16 vCPUs (AMD EPYC, Intel Xeon).", "r²SCAN+rVV10 single point on a slab in our DFT code, with a search for lower electronic states, 2 runs (84 to 89 atoms): 85 to 204 s each on 16 vCPUs (AMD EPYC).", "optB88-vdW single point on a slab in our DFT code, with a search for lower electronic states, 2 runs (84 to 89 atoms): 35 to 594 s each on 16 vCPUs (AMD EPYC).", "RPBE single point on a slab in our DFT code, with a search for lower electronic states, 2 runs (84 to 89 atoms): 26 to 836 s each on 16 vCPUs (AMD EPYC).", "searches for saddles and their ends with a learned potential, and not DFT (89 atoms): 30 s on one shared H100.", "rev-vdW-DF2 force constants of an adsorbate by finite differences in our DFT code (89 atoms): 1,582 s on 16 vCPUs (Intel Xeon)."]}